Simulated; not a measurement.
{"material": "Ir(001) on ZnO(10−10) (wurtzite structure)", "family": "metal films on oxides and halides", "design": {"metal": "Ir(001)", "substrate": "ZnO(10-10)"}, "interface": "Ir(001) on ZnO(10−10) (wurtzite structure)", "metal_structure": "fcc", "model": "A clean film on a clean face, at 0 K. It is strained to a common cell with at least six of its atoms to a layer, and never to a smaller one or a multiple of that, even where the two lattices match, so it usually meets the face at many different sites. The work of adhesion is the work to part them, or twice the metal's surface energy if that is less. The contact angle follows from it by the Young–Dupré equation.", "method": "r²SCAN+rVV10 with PAW at 450 eV, in the DFT code. The learned potential PET-MAD searched for the face's reconstruction and the film's placing, and DFT relaxed the lowest that it found, with the ceramic's lower half held and the film's outer layers rigid. There is no dipole correction. Each material's crystal and surface energy, and an insulator's band edges, were calculated once beforehand, and aren't among this design's timed runs.", "check_against_measurements": {"summary": "The work of adhesion was compared with published wetting, mostly read at second hand (Harding 1970, Ogino 1973, Li 1992, Gladkikh 2015, and others). Nearly all is of liquid drops, whose works were divided by 0.78, the median ratio of the liquids' measured tensions to the calculated surface energies. On 46 pairs, changes were 0.73 J/m² off, against 0.84 for predicting none, but changes of substrate alone were no better than predicting none, and Fe, Co and Ni on silica came out about 1 J/m² too low. So the least change is supported only for a change of metal. A single contact angle, fitted to all pairs, does better, at 0.60. Pairs that reacted in the laboratory were left out, though some are allowed here, such as Ti on MgO. The angle was not scored, and the height and the barrier are unchecked. Three pairs that were found later, on Y₂O₃ and BaTiO₃, were missed by 0.4 to 0.6 J/m², and leave those figures nearly as they are. Only 16 of the listed crystals were compared, so the rest are unchecked, as are films of Sb, Bi and compounds.", "properties": {"work of adhesion": {"bar": "missed, with an error in a change of 0.73 J/m² where at most 0.45 was allowed, and 73% of signs right where 80% were needed", "least_change_taken_as_resolved": "0.8 J/m²"}}, "failed": {"a work of adhesion's change between two substrates": "an error in a change of 0.68 J/m², against a bar of 0.45 and 0.60 for predicting no change"}}, "warnings": ["A barrier below about 1 eV may be no barrier at all, since r²SCAN's Fermi level stops near its own conduction edge, which lies up to 0.8 eV below HSE06's."], "work_of_adhesion_J_per_m2": 2.28, "work_to_part_J_per_m2": 2.28, "work_to_part_before_sides_relax_J_per_m2": 3.03, "work_to_part_by_PET_MAD_J_per_m2": 1.59, "given_back_as_sides_relax_J_per_m2": {"film": 0.11, "ceramic": 0.64}, "contact_angle_degrees": 111, "metal_surface_energy_J_per_m2": 3.55, "ceramic_surface_energy_mean_of_both_faces_J_per_m2": 1.3, "first_layer_above_highest_ceramic_atom_angstrom": 2.05, "first_layer_to_nearest_ceramic_atom": {"Ir–Zn": {"least_angstrom": 2.57, "mean_angstrom": 2.71, "film_atoms": 7, "film_atoms_near_the_least": 6, "near_means_within_angstrom": 0.35}, "Ir–O": {"least_angstrom": 2.1, "mean_angstrom": 2.66, "film_atoms": 7, "film_atoms_near_the_least": 3, "near_means_within_angstrom": 0.35}}, "in_the_top_angstrom_of_a_cell_of_the_bare_face": "2 O and 2 Zn", "area_angstrom2": 50.3, "film_principal_strains": [0.0123, -0.0349], "angle_as_laid_between_film_shortest_in_plane_bond_and_face_shortest_repeat_degrees": 32.8, "k_mesh": [4, 3, 1], "electron_barrier_with_HSE06_edges_eV": 0.48, "ceramic_HSE06_gap_on_its_mesh_eV": 2.56, "barrier_range_over_the_middle_atoms_eV": 0.49, "barrier_definition": "The bulk's HSE06 conduction edge, lined up on the electrostatic potential at the slab's middle atoms, less the slab's r²SCAN+rVV10 Fermi level. The range is the span of those atoms' line-ups. That span is between single sites of a thin, relaxed slab, and isn't the mean's error. In 173 test designs the innermost atoms alone moved the mean by at most about 0.25 eV.", "bulk_HSE06_and_r2SCAN_edges_seconds_on_16_CPUs": 14, "structure_relaxed_by_PET_MAD": {"cell_angstrom": [[3.225, 5.195, 0.0], [-6.45, 5.195, 0.0], [0.0, 0.0, 25.429]], "elements": ["Zn", "Zn", "Zn", "O", "O", "O", "Zn", "Zn", "Zn", "O", "O", "O", "Zn", "Zn", "Zn", "O", "O", "O", "Zn", "Zn", "Zn", "O", "O", "O", "Zn", "Zn", "Zn", "O", "O", "O", "Zn", "Zn", "Zn", "O", "O", "O", "Ir", "Ir", "Ir", "Ir", "Ir", "Ir", "Ir", "Ir", "Ir", "Ir", "Ir", "Ir", "Ir", "Ir", "Ir", "Ir", "Ir", "Ir", "Ir", "Ir", "Ir", "Ir", "Ir", "Ir", "Ir", "Ir", "Ir", "Ir"], "positions_angstrom": [[-0.003, 5.362, 5.77], [-3.228, 5.362, 5.77], [-0.003, 0.166, 5.77], [0.0, 7.181, 5.5], [-3.225, 7.181, 5.5], [0.0, 1.986, 5.5], [-1.612, 7.779, 6.318], [-4.837, 7.779, 6.318], [-1.612, 2.583, 6.318], [-4.84, 4.55, 6.381], [1.61, 4.55, 6.381], [-1.615, 4.55, 6.381], [-1.613, 5.197, 8.28], [-4.838, 5.197, 8.28], [1.612, 5.197, 8.28], [-1.613, 7.169, 8.28], [-4.838, 7.169, 8.28], [-1.613, 1.973, 8.28], [-3.229, 2.586, 9.164], [-3.227, 7.807, 9.18], [0.002, 2.58, 9.178], [-3.224, 4.563, 9.193], [-3.218, 9.791, 9.258], [0.0, 4.568, 9.229], [0.021, 5.197, 11.094], [-3.277, 5.185, 11.044], [-3.171, 10.365, 11.17], [0.001, 7.165, 11.031], [-3.281, 7.148, 11.03], [-0.031, 1.961, 11.051], [-1.648, 7.541, 12.087], [1.555, 2.5, 12.098], [-1.648, 2.591, 12.019], [-4.762, 4.392, 12.042], [1.622, 4.537, 12.038], [-1.648, 4.703, 12.049], [0.349, 7.0, 14.2], [-1.099, 9.234, 14.099], [-2.408, 11.488, 14.241], [-3.824, 13.625, 14.28], [1.329, 10.71, 14.019], [-3.374, 7.701, 14.229], [-4.729, 9.971, 14.113], [-0.135, 5.124, 16.07], [-1.515, 7.337, 16.042], [-2.906, 9.571, 16.063], [-4.299, 11.778, 16.088], [0.751, 8.836, 16.056], [-0.573, 11.047, 16.066], [-1.963, 13.303, 16.108], [0.327, 6.979, 18.012], [-1.055, 9.206, 18.012], [-2.437, 11.433, 18.012], [-3.82, 13.659, 18.012], [1.249, 10.69, 18.012], [-3.359, 7.722, 18.012], [-4.741, 9.948, 18.012], [-0.134, 5.124, 19.929], [-1.516, 7.35, 19.929], [-2.898, 9.577, 19.929], [-4.28, 11.804, 19.929], [0.788, 8.835, 19.929], [-0.594, 11.062, 19.929], [-1.977, 13.288, 19.929]]}, "structure_relaxed_by_DFT": {"cell_angstrom": [[3.225, 5.195, 0.0], [-6.45, 5.195, 0.0], [0.0, 0.0, 25.429]], "elements": ["Zn", "Zn", "Zn", "O", "O", "O", "Zn", "Zn", "Zn", "O", "O", "O", "Zn", "Zn", "Zn", "O", "O", "O", "Zn", "Zn", "Zn", "O", "O", "O", "Zn", "Zn", "Zn", "O", "O", "O", "Zn", "Zn", "Zn", "O", "O", "O", "Ir", "Ir", "Ir", "Ir", "Ir", "Ir", "Ir", "Ir", "Ir", "Ir", "Ir", "Ir", "Ir", "Ir", "Ir", "Ir", "Ir", "Ir", "Ir", "Ir", "Ir", "Ir", "Ir", "Ir", "Ir", "Ir", "Ir", "Ir"], "positions_angstrom": [[-0.003, 5.362, 5.77], [-3.228, 5.362, 5.77], [-0.003, 0.166, 5.77], [0.0, 7.181, 5.5], [-3.225, 7.181, 5.5], [0.0, 1.986, 5.5], [-1.612, 7.779, 6.318], [-4.837, 7.779, 6.318], [-1.612, 2.583, 6.318], [-4.84, 4.55, 6.381], [1.61, 4.55, 6.381], [-1.615, 4.55, 6.381], [-1.613, 5.197, 8.28], [-4.838, 5.197, 8.28], [1.612, 5.197, 8.28], [-1.613, 7.169, 8.28], [-4.838, 7.169, 8.28], [-1.613, 1.973, 8.28], [-3.229, 2.589, 9.156], [-3.226, 7.808, 9.179], [0.003, 2.578, 9.176], [-3.222, 4.561, 9.178], [-3.217, 9.787, 9.241], [-0.001, 4.562, 9.208], [0.018, 5.188, 11.083], [-3.267, 5.175, 11.04], [-3.161, 10.361, 11.163], [-0.023, 7.146, 11.0], [-3.289, 7.131, 11.012], [-0.044, 1.95, 11.031], [-1.658, 7.514, 12.078], [1.546, 2.487, 12.072], [-1.672, 2.558, 11.989], [-4.759, 4.371, 11.996], [1.626, 4.52, 11.978], [-1.638, 4.669, 12.034], [0.339, 6.981, 14.157], [-1.089, 9.223, 14.055], [-2.426, 11.454, 14.19], [-3.806, 13.63, 14.216], [1.293, 10.693, 14.007], [-3.367, 7.705, 14.189], [-4.735, 9.953, 14.059], [-0.132, 5.115, 16.012], [-1.511, 7.336, 15.982], [-2.899, 9.57, 16.004], [-4.298, 11.78, 16.011], [0.766, 8.83, 15.991], [-0.576, 11.039, 16.001], [-1.96, 13.292, 16.032], [0.328, 6.972, 17.956], [-1.054, 9.199, 17.956], [-2.436, 11.426, 17.956], [-3.819, 13.652, 17.956], [1.25, 10.683, 17.956], [-3.358, 7.714, 17.956], [-4.74, 9.941, 17.956], [-0.133, 5.117, 19.873], [-1.515, 7.343, 19.873], [-2.897, 9.57, 19.873], [-4.279, 11.797, 19.873], [0.789, 8.828, 19.873], [-0.594, 11.054, 19.873], [-1.976, 13.281, 19.873]]}, "run_times": ["search of a film's placings with PET-MAD (64 atoms): 38 s on 16 vCPUs (Intel Xeon).", "r²SCAN+rVV10 relaxation of a slab, 5 runs (28 to 64 atoms): 27 to 118 s each on 16 vCPUs (AMD EPYC).", "r²SCAN+rVV10 levels of a slab (64 atoms): 31 s on 16 vCPUs (Intel Xeon)."]}